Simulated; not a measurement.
{"formula": "In2Ge3Br8", "space_group": "C2/m", "property": "relaxed structure and formation energy", "method": {"name": "r²SCAN+rVV10", "program": "dft"}, "notes": ["A learned potential took the relaxation's first steps, and DFT finished it. No distortion of lower symmetry was looked for, except any that an order of spins or orbitals brings, so the crystal may be unstable against one.", "The hull is built from a list of measured and predicted phases of these elements, in the same method. Most of those were relaxed by a learned potential and then loosely by DFT, which in a few left the potential's cell as it was.", "A label such as Ge1 counts that element's sites, in the structure's order.", "The formation energy is relative to fcc In, diamond Ge and solid Br₂.", "Our list of phases has no other structure of this formula, so none was compared.", "The gap of a halide in r²SCAN+rVV10 is typically 25 to 35% too narrow, by our tests."], "structure": {"cell": {"a": 15.747, "b": 7.944, "c": 7.149, "beta": 107.29}, "sites": [["In", "4i", 0.2501, 0, 0.8204], ["Ge", "2a", 0, 0, 0], ["Ge", "4h", 0, 0.2593, 0.5], ["Br", "4i", 0.1156, 0, 0.3836], ["Br", "4i", 0.3936, 0, 0.5634], ["Br", "8j", 0.1028, 0.2501, 0.8949]], "relaxed_in": "r²SCAN+rVV10", "before_relaxation": {"source": "a calculated one from the Alexandria database", "space_group": "C2/m", "cell": {"a": 16.06, "b": 8.298, "c": 7.258, "beta": 108.08}, "sites": [["In", "4i", 0.2579, 0, 0.8285], ["Ge", "2a", 0, 0, 0], ["Ge", "4h", 0, 0.2613, 0.5], ["Br", "4i", 0.1071, 0, 0.3937], ["Br", "4i", 0.3934, 0, 0.5565], ["Br", "8j", 0.104, 0.239, 0.8962]]}}, "values": {"formation_energy_eV_per_atom": -0.574, "energy_above_hull_meV_per_atom": 175, "cohesive_energy_eV_per_atom": 2.83, "band_gap_eV": 1.99, "gap_is_direct": false, "least_direct_gap_eV": 2.1, "density_g_per_cm3": 4.23, "volume_Å3_per_atom": 32.84, "magnetic_order": "none", "dimensions_of_bonding": 3, "is_polar": false, "nearest_neighbours_Å": {"Ge–Br": 2.67, "In–Br": 3.21}, "neighbours": {"In": "6 Br at 3.21 to 3.31 Å [InBr₆ trigonal prism]", "Ge1": "6 Br at 2.80 Å [GeBr₆ octahedron]", "Ge2": "6 Br (2 at 2.67, 2 at 2.81 and 2 at 3.02 Å) [GeBr₆ octahedron, uneven bonds, angles 85 to 94°]", "Br1": "3 Ge (1 at 2.80 and 2 at 3.02 Å) and 1 In at 3.21 Å", "Br2": "2 Ge at 2.67 Å (92° apart) and 1 In at 3.31 Å", "Br3": "2 Ge at 2.80 and 2.81 Å (95° apart) and 2 In at 3.22 and 3.26 Å"}, "shortest_distances_of_other_pairs_Å": {"Ge–Ge": 3.82}, "lowest_mixture_of_other_formulas": [{"formula": "InBr3", "space_group": "C2/m", "share_of_atoms": 0.615, "formation_energy_eV_per_atom": -1.007, "structure_is_from": "the Materials Project"}, {"formula": "GeBr2", "space_group": "P2_1/c", "share_of_atoms": 0.231, "formation_energy_eV_per_atom": -0.563, "structure_is_from": "the Materials Project"}, {"formula": "Ge", "share_of_atoms": 0.154}], "energy_above_that_mixture_meV_per_atom": 175}, "notes_on_the_results": {"notes": ["Through its 6 Br, In shares edges with 2 In and 3 Ge, and corners with 7 Ge. Through its 6 Br, Ge1 shares edges with 2 In and 4 Ge, and corners with 6 In. Through its 6 Br, Ge2 shares edges with 2 In and 4 Ge, and corners with 4 In.", "No moments survive from a start with parallel spins.", "The band gap is indirect, from Γ to the zone-boundary point k = (1, 0, 0). The least direct gap lies at Γ. Here k is in the reciprocal axes of the conventional cell."], "on_the_method": {"known_error": "On compounds with a large volume per atom in our tests, it missed measured formation enthalpies by 0.06 eV per atom and volumes by 1.7% on average. Its competing phases and elements may have used any of our builds. Put on one zero, their energies agreed within 0.13 meV per atom in nine of ten, but about one magnetic run in fifty ended in another state."}}, "run_times": {"relaxation_and_ground_state": ["The learned potential PET-MAD, first guess at the structure, which DFT may not use (13 atoms): 11 s on 4 vCPUs (Intel Xeon).", "r²SCAN+rVV10 single point (13 atoms, 24 k-points, spin-polarised): 27 s on 4 vCPUs (Intel Xeon).", "r²SCAN+rVV10 relaxation, 2 runs (13 atoms): 7 s (100 k-points, 5 steps) and 18 s (24 k-points, 9 steps) on 16 vCPUs.", "r²SCAN+rVV10 single point with band energies, 2 runs (13 atoms, 24 k-points): 7 s (bands at 37 k-points) and 12 s (bands at 77 k-points) on 16 vCPUs (Intel Xeon).", "r²SCAN+rVV10 single point with band energies (13 atoms, 24 k-points, bands at 17 k-points): 17 s on 4 vCPUs (Intel Xeon).", "Together these used 15 vCPU-minutes."]}}